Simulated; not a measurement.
{"formula": "Cs3Sr(BO3)2", "space_group": "P-3m1", "property": "band gap", "method": {"name": "HSE06, without phonons or spin–orbit coupling", "program": "dft", "known_error": "In our tests HSE06 and r²SCAN disagreed on which magnets are half-metals, as on Co₂MnSi and Co₂FeSi, and we have no test of one spin's gap against measurement."}, "notes": ["HSE06 exaggerates a metal's splitting of the spins, and can make a half-metal of one that really has no such gap, or no moments.", "The calculation keeps the crystal's symmetry, so it could miss a gap that needs orbitals or charges to order, or atoms to pair.", "The remaining notes are on the crystal's structure and ground state.", "r²SCAN can give a metal moments that are too large, or that the real one lacks, and can choose the wrong order."], "caution": "The crystal's structure or ground state is in some doubt; see the notes after the results.", "values": {"band_gap_eV": 0.0, "gap_of_one_spin_eV": 5.16, "sizes_of_the_largest_moments_within_atomic_spheres_μB": {"O": 0.12}}, "structure": {"cell": {"a": 6.01, "c": 7.444}, "sites": [["Cs", "1a", 0, 0, 0], ["Cs", "2d", "1/3", "2/3", 0.2594], ["Sr", "1b", 0, 0, 0.5], ["B", "2d", "1/3", "2/3", 0.6955], ["O", "6i", 0.2009, 0.7991, 0.694]], "relaxed_in": "r²SCAN", "starting_structure": "a calculated one from the Alexandria database"}, "ground_state": {"method": "r²SCAN", "program": "dft", "energy_above_hull_meV_per_atom": 42, "band_gap_eV": 0.0, "magnetic_order": "ferromagnetic", "kind_of_order_is_decided_in_this_method": false}, "notes_on_the_results": {"notes": ["It is a half-metal in HSE06: the majority spin has a gap of 5.16 eV, with the Fermi level about 1.2 eV above the gap's lower edge.", "In r²SCAN it is a half-metal too.", "The remaining notes are on the crystal's structure and ground state.", "The magnetic order is undecided, since a rougher run with opposed spins, which are slight within the atomic spheres, ended near or below parallel spins and wasn't followed up.", "The ground state's Fermi level lies about 0.1 eV above a gap of about 0.4 eV, with 1 electron between them for every 12 atoms, and about 0.2 eV below a gap of about 3.3 eV, with 1 hole between them for every 12 atoms. The crystal's carriers and moments are those of holes in its anions' p bands. A functional without exact exchange spreads such holes too far, and so can a hybrid on the same symmetric structure. A real crystal would probably trap them, on single anions or in bonds between two, and not be a magnetic metal."]}, "run_times": {"this_property": ["HSE06 single point with band energies (12 atoms, 100 k-points, bands at 5 k-points, spin-polarised): 78 s on 16 vCPUs (Intel Xeon)."]}}